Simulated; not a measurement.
{"formula": "Eu(SeO3)Cl", "space_group": "Pnma", "property": "magnetic ground state among collinear orders", "method": {"name": "r²SCAN", "program": "dft", "known_error": "On compounds whose moments are Eu's in our tests, it told rightly whether a magnet has a net moment or is an antiferromagnet in 40 of 65, gave a net moment to 25 of the 51 antiferromagnets, and gave moments to all 6 that have no magnetic order. Its competing phases and elements may have used one too. Put on one zero, their energies agreed within 0.13 meV per atom in nine of ten, but about one magnetic run in fifty ended in another state."}, "notes": ["The moments are spins alone, and a site's is that within a sphere whose radius is about 0.4 of its atom's shortest bond.", "r²SCAN puts Eu's filled 4f levels too high, which narrows the gap of a compound of divalent Eu or closes it, and its volume can be 5% too small. It also binds trivalent Eu too weakly, by about 0.6 eV for each Eu atom beyond its usual error, in our test against measurement.", "Beside the open 4f shell of trivalent Ce, Eu or Yb, the gap in r²SCAN usually opens at the 4f levels, and was 4 to 8 times too narrow in our tests on five oxides."], "caution": "Some of these results are doubtful; see the notes after them.", "structure": {"cell": {"a": 7.311, "b": 7.104, "c": 8.96}, "sites": [["Eu", "4c", 0.1107, 0.25, 0.0402], ["Se", "4c", 0.2139, 0.25, 0.6345], ["Cl", "4c", 0.453, 0.25, 0.1794], ["O", "4c", 0.2567, 0.25, 0.8186], ["O", "8d", 0.1422, 0.5754, 0.0715]], "relaxed_in": "r²SCAN", "starting_structure": "a calculated one from the Materials Project"}, "values": {"magnetic_order": "antiferromagnetic", "kind_of_order_is_decided_in_this_method": false, "net_moment_μB_per_formula_unit": 0.0, "site_moments_μB": {"Eu": [5.95, -5.95], "Cl": [0.04, -0.04]}, "list_of_orders": [{"order": "spins opposed in half of the Eu–Eu pairs at 3.95 Å, none at 5.23 Å and none at 6.36 Å", "energy_meV_per_magnetic_atom": -17.6}, {"order": "the ground state's order (spins opposed in half of the Eu–Eu pairs at 3.95 Å, none at 5.23 Å and all at 6.36 Å)", "energy_meV_per_magnetic_atom": -17.3}, {"order": "spins opposed in half of the Eu–Eu pairs at 3.95 Å, half at 5.23 Å and half at 6.36 Å", "energy_meV_per_magnetic_atom": -17.1}, {"order": "spins opposed in half of the Eu–Eu pairs at 3.95 Å, all at 5.23 Å and none at 6.36 Å", "energy_meV_per_magnetic_atom": -16.7}, {"order": "parallel spins", "energy_meV_per_magnetic_atom": 0}, {"order": "spins opposed in all of the Eu–Eu pairs at 3.95 Å, none at 5.23 Å and none at 6.36 Å", "energy_meV_per_magnetic_atom": 1.9}]}, "ground_state": {"method": "r²SCAN", "program": "dft", "energy_above_hull_meV_per_atom": 0}, "notes_on_the_results": {"notes": ["By their coarse meshes of k-points, the list's energies can be several meV off.", "Its Eu has a moment of about 6 μB, which marks it as trivalent, or nearly so. The real trivalent ion has no moment in its ground state, since its orbital moment, which is left out here, cancels its spin. r²SCAN also puts its one empty majority-spin 4f level at or just above the Fermi level, which closes any real gap or makes it far too narrow.", "The magnetic order is undecided, since the states that were compared may fill their orbitals differently. The values are for the one that ends lowest. Spins are opposed in half of the Eu–Eu pairs at 3.97 Å and in none at 5.24 Å. The spins form (011) layers 2.3 to 3.2 Å apart, two up and two down. The pairs that Cl bridges at over 140° are Eu–Cl–Eu at 5.24 Å (141°), all parallel.", "This is the lowest state found from 12 collinear starts. The list's distances and energies, per Eu, are from rougher runs with fewer k-points, on the structure relaxed from parallel spins. With the two compared states relaxed and with the full k-points, this state lies 22 meV per Eu below parallel spins. The order that is lowest in the list has no final run to set against this one, so the pattern of the opposed spins is in doubt. The list leaves out further states, from −15.8 up.", "In our runs on such 4f spins, the parallel order and the best opposed one mostly lie within a few meV, so a difference this large probably comes from another filling of the 4f orbitals. So the order is in doubt.", "In its magnetic order, a distortion strains the crystal by up to 0.4% and shifts atoms by up to 0.03 Å, which is averaged out in the structure that is given."]}}